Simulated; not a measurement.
{"formula": "C9H6DyN3O7", "space_group": "P-1", "property": "Bader charges", "method": {"name": "r²SCAN+rVV10, with Bader's analysis of the density", "program": "our DFT code", "known_error": "In our tests on ten compounds of lanthanides with 4f in the core, our DFT code's charge on the lanthanide was 0.03 to 0.08 e higher than VASP's, and no other element's differed by more."}, "notes": ["Sites are numbered by element in the order of the structure's list, and are given only where an element's atoms differ by 0.05 e or more.", "A Bader charge is not an oxidation state: in a salt it's usually smaller, and in an alloy it also counts how the atoms share the space.", "Our own script averages the atoms' charges, and gives any maximum of the density on a bond between two like atoms of a non-metal or metalloid to those atoms.", "The remaining notes are on the crystal's structure and ground state.", "Dy is calculated as trivalent, with its 4f electrons held in the core, so their moment and levels are left out. Its PAW file is pslibrary's, regenerated with an added f projector that was set by agreement with VASP.", "The gap in r²SCAN+rVV10 is usually too narrow, but the 4f levels that are left out, above all Pr's and Tb's, can really lie inside a wide gap, and make the real one narrower still."], "values": {"mean_charges_e": {"Dy": 2.29, "C": 0.82, "O": -1.27, "N": -0.99, "H": 0.36}, "charges_of_unlike_sites_e": {"C1": 1.42, "C2": 1.76, "C3": 1.45, "C4": 0.54, "C5": -0.02, "C6": -0.02, "C7": 0.56, "C8": -0.02, "C9": 1.75, "N1": -0.77, "N2": -0.88, "N3": -1.33, "H1": 0.52, "H2": 0.16, "H3": 0.08, "H4": 0.64, "H5": 0.12, "H6": 0.64}, "mean_basin_volumes_Å3": {"Dy": 13.1, "C": 7.7, "O": 15.8, "N": 13.6, "H": 3.9}}, "structure": {"cell": {"a": 6.988, "b": 7.724, "c": 10.147, "alpha": 92.06, "beta": 101.42, "gamma": 102.42}, "sites": [["Dy", "2i", 0.2141, 0.206, 0.0772], ["C", "2i", 0.0554, 0.8799, 0.2356], ["C", "2i", 0.0912, 0.5501, 0.9732], ["C", "2i", 0.1516, 0.7525, 0.4906], ["C", "2i", 0.1675, 0.0041, 0.3492], ["C", "2i", 0.2116, 0.9421, 0.4769], ["C", "2i", 0.3052, 0.0649, 0.5873], ["C", "2i", 0.3125, 0.292, 0.433], ["C", "2i", 0.3527, 0.2429, 0.5653], ["C", "2i", 0.4982, 0.0487, 0.9348], ["O", "2i", 0.0083, 0.9405, 0.1184], ["O", "2i", 0.0711, 0.684, 0.9109], ["O", "2i", 0.1844, 0.6814, 0.5994], ["O", "2i", 0.246, 0.4881, 0.9974], ["O", "2i", 0.4044, 0.1702, 0.9212], ["O", "2i", 0.4117, 0.0036, 0.1484], ["O", "2i", 0.474, 0.6105, 0.8081], ["N", "2i", 0.0003, 0.7103, 0.2503], ["N", "2i", 0.0528, 0.6539, 0.3747], ["N", "2i", 0.2229, 0.1768, 0.3268], ["H", "2i", -0.0133, 0.5224, 0.3809], ["H", "2i", 0.339, 0.0205, 0.6873], ["H", "2i", 0.3535, 0.43, 0.4114], ["H", "2i", 0.3794, 0.6603, 0.7449], ["H", "2i", 0.4185, 0.3426, 0.6494], ["H", "2i", 0.3975, 0.5545, 0.8731]], "relaxed_in": "r²SCAN+rVV10", "starting_structure": "a measured one from the Crystallography Open Database"}, "ground_state": {"method": "r²SCAN+rVV10", "program": "our DFT code", "energy_above_hull_meV_per_atom": 174, "magnetic_order_without_4f_moments": "none"}, "notes_on_the_results": {"notes": ["The remaining notes are on the crystal's structure and ground state.", "Its volume ends 5% smaller than in the measured structure from which it began. The calculation leaves out thermal and zero-point expansion."]}, "run_times": {"this_property": ["Our DFT code, r²SCAN+rVV10 single point with Bader charges (52 atoms, 80 k-points): 44 s on 16 vCPUs (AMD EPYC)."]}}